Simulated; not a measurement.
{"formula": "Ca2Rh3PdAs4", "space_group": "P-4m2", "property": "electric field gradients and quadrupole couplings", "method": {"name": "r²SCAN", "program": "dft", "known_error": "In our tests on 74 crystals, 83 quadrupole couplings of various elements lay typically 10% from the measured ones, and within 25% four times in five, though small ones can be far off."}, "notes": ["The gradients are for atoms at rest. Vzz is the tensor's principal value of largest size. A coupling is the size of eQVzz/h, for the isotope's tabulated quadrupole moment Q (Stone, IAEA, INDC(NDS)-0833, 2021). A site's number counts its element's sites in the structure's order."], "caution": "Some of these results are doubtful; see the notes after them.", "values": {"sites": {"Ca": {"Vzz_1e21_V_per_m2": -0.26, "asymmetry": 0.45, "isotope": "43Ca", "quadrupole_coupling_size_MHz": 0.253, "highest_NQR_line_MHz": 0.053}, "Rh1": {"Vzz_1e21_V_per_m2": -0.98, "asymmetry": 0.0}, "Rh2": {"Vzz_1e21_V_per_m2": -3.03, "asymmetry": 0.18}, "Pd": {"Vzz_1e21_V_per_m2": null}, "As1": {"Vzz_1e21_V_per_m2": -9.1, "asymmetry": 0.0, "Vzz_axis": "along c", "isotope": "75As", "quadrupole_coupling_size_MHz": 68.4, "highest_NQR_line_MHz": 34.2}, "As2": {"Vzz_1e21_V_per_m2": -9.48, "asymmetry": 0.0, "Vzz_axis": "along c", "isotope": "75As", "quadrupole_coupling_size_MHz": 71.3, "highest_NQR_line_MHz": 35.6}, "As3": {"Vzz_1e21_V_per_m2": 2.44, "asymmetry": 0.24, "Vzz_axis": "at right angles to c", "isotope": "75As", "quadrupole_coupling_size_MHz": 18.4, "highest_NQR_line_MHz": 9.27}}}, "structure": {"cell": {"a": 4.331, "c": 9.736}, "sites": [["Ca", "2g", 0, 0.5, 0.2571], ["Rh", "1a", 0, 0, 0], ["Rh", "2g", 0, 0.5, 0.6165], ["Pd", "1b", 0.5, 0.5, 0], ["As", "1c", 0.5, 0.5, 0.5], ["As", "1d", 0, 0, 0.5], ["As", "2g", 0, 0.5, 0.8653]], "relaxed_in": "r²SCAN", "starting_structure": "a calculated one from the Alexandria database"}, "ground_state": {"method": "r²SCAN", "program": "dft", "energy_above_hull_meV_per_atom": 63, "magnetic_order": "none"}, "notes_on_the_results": {"notes": ["In 10²¹ V/m², Vzz comes out as +4.27 (asymmetry 0.00) at Pd. That isn't given as a value, since it's what is left of large parts that cancel, on which our codes have disagreed.", "By Löwdin's projections, As1's p orbital along the axis of Vzz holds 1.32 electrons, and the two across it 1.12 each on average; As2's p orbital along the axis of Vzz holds 1.33 electrons, and the two across it 1.12 each on average; As3's p orbital along the axis of Vzz holds 1.24 electrons, and the two across it 1.21 each on average. These counts move charge from anions to cations, so they compare only between sites with like neighbours, and to about 0.03 electron. In our tests such counts followed large changes of a gradient, but not always those of about 10%.", "At Ca, Rh1 and Rh2, a coarser mesh of k-points may change the gradient by up to a quarter, or by 0.04 × 10²¹ V/m² where it is small."]}, "run_times": {"this_property": ["r²SCAN single point with electric field gradients (10 atoms, 2,250 k-points): 31 s on 16 vCPUs (AMD EPYC).", "r²SCAN single point with electric field gradients (10 atoms, 1,024 k-points): 40 s on 4 vCPUs (AMD EPYC).", "r²SCAN single point (10 atoms, 486 k-points): 36 s on 4 vCPUs (AMD EPYC).", "Together these used 13 vCPU-minutes."]}}